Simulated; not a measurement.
{"formula": "Al2BiSb", "space_group": "I-42d", "property": "surface energy and band edges", "of": {"face": "(1 0 1)", "termination": "half a plane of Al, with Bi at 0.70 Å beneath it as cut"}, "method": {"name": "r²SCAN+rVV10 on a slab, with HSE06 for the band edges that are marked so", "program": "dft", "known_error": "In our tests on ten faces, ionisation energies were on average 0.4 eV off in HSE06 and 0.8 in r²SCAN, and up to 1.1 and 1.7 too low (MgO), and seven faces' affinities 0.3 and 0.4 eV off on average, and up to 0.9 and 1.2; the surface energy is untested."}, "notes": ["The band edges are the crystal's own, and leave out the face's states in the gap.", "The cut leaves half of one plane on each side, and a face that ends in a whole plane can have very different values.", "The cut breaks 6.9 Al–Bi (2.74 Å) and 2.3 Al–Sb (2.67 Å) bonds per nm², for the two new faces together.", "The slab is bare and stoichiometric. A learned potential (PET-OMat) chose its cut and starting positions, from which r²SCAN+rVV10 relaxed it, with its middle held. A reconstruction may have been missed.", "The remaining notes are on the crystal's structure and ground state.", "The ground state's two gaps alone don't show whether spin–orbit coupling has inverted the bands.", "Without spin–orbit coupling, the gap in r²SCAN+rVV10 of a compound of Pb, Bi or Po can be far wider than the real one, as it is in PbTe and Bi₂Te₃.", "With spin–orbit coupling a gap in r²SCAN+rVV10 is usually too narrow, unless the bands are inverted, so it needn't be nearer the real one than the gap without."], "caution": "Some of these results are doubtful; see the notes after them.", "structure": {"cell": {"a": 6.247, "c": 12.489}, "sites": [["Al", "8d", 0.2591, 0.25, 0.125], ["Bi", "4a", 0, 0, 0], ["Sb", "4b", 0, 0, 0.5]], "relaxed_in": "r²SCAN+rVV10", "starting_structure": "a calculated one from the Alexandria database", "slab": {"atoms": 64, "thickness_A": 22.3, "surface_cell": {"a": 6.25, "b": 13.96, "gamma": 90.0}}}, "values": {"surface_energy_J_per_m2": 0.98, "ionisation_energy_eV": 4.83, "electron_affinity_eV": 3.73, "ionisation_energy_hse06_eV": 4.96, "electron_affinity_hse06_eV": 3.69, "gap_at_face_eV": 0.22, "filled_surface_states_above_valence_top_eV": 0.55, "empty_surface_states_below_conduction_bottom_eV": 0.32, "tensile_surface_stress_averaged_over_directions_N_per_m": 0.6, "outer_atoms_move_out_from_slab_middle_A": {"Al": -2.0}}, "ground_state": {"method": "r²SCAN+rVV10", "program": "dft", "energy_above_hull_meV_per_atom": 14, "magnetic_order": "none"}, "notes_on_the_results": {"notes": ["Relaxing forms new Al–Sb bonds of 2.94 Å in place of severed ones.", "It moves Al atoms by up to 2.4 Å, so the values are of a face that has rearranged, and may no longer end as it was cut.", "The values leave out spin–orbit coupling, which takes the crystal's gap from 1.10 to 0.71 eV, and can move both band edges. If it inverts the bands, the real face may have states that cross the gap.", "Another cut of this face gives 0.93 J/m², as the mean of its two sides.", "Another cut of this face gives 0.83 J/m², as the mean of its two sides."]}, "run_times": {"this_property": ["The learned potential PET-OMat, first guess at the structure, which DFT may not use (8 atoms): 7 s on 4 vCPUs (AMD EPYC).", "The learned potential PET-OMat, screening and relaxations of candidate slabs, 3 runs (at most 128 atoms): from 83 s (1 face) to 4.1 min (13 faces) on 16 vCPUs (AMD EPYC), summing to 7.1 min.", "r²SCAN+rVV10 relaxation in a fixed cell, 11 runs (cell with vacuum): from 13 s (16 atoms, 9 k-points, 8 steps) to 1.7 min (64 atoms, 8 k-points, 8 steps) on 16 vCPUs (AMD EPYC), summing to 9.4 min.", "r²SCAN+rVV10 single point, 20 runs: from 11 s (24 atoms, 9 k-points, cell with vacuum) to 2.0 min (64 atoms, 36 k-points, cell with vacuum) on 16 vCPUs (AMD EPYC), summing to 16 min.", "r²SCAN+rVV10 single point, 6 runs: from 13 s (8 atoms, 128 k-points) to 36 s (16 atoms, 105 k-points) on 4 vCPUs (AMD EPYC), summing to 1.9 min.", "r²SCAN+rVV10 single point with band energies, 4 runs (cell with vacuum): from 34 s (24 atoms, 25 k-points, bands at 16 k-points) to 2.6 min (64 atoms, 15 k-points, bands at 17 k-points) on 16 vCPUs (AMD EPYC), summing to 6.0 min.", "r²SCAN+rVV10 single point with band energies, 2 runs (8 atoms, bands at 1 k-point): 6 s (32 k-points) and 7 s (75 k-points) on 4 vCPUs (AMD EPYC).", "HSE06 single point with band energies (8 atoms, 75 k-points, bands at 3 k-points): 32 s on 16 vCPUs (AMD EPYC).", "HSE06 single point, 5 runs (cell with vacuum): from 26 s (16 atoms, 9 k-points) to 3.1 min (48 atoms, 6 k-points) on 16 vCPUs (AMD EPYC), summing to 8.9 min.", "Together these used 13 vCPU-hours.", "These runs were for 5 cuts of its faces together."]}}